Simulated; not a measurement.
{"formula": "Mo3S3Br", "space_group": "R-3", "property": "electric field gradients and quadrupole couplings", "method": {"name": "r²SCAN", "program": "dft", "known_error": "In our tests on 74 crystals, 83 quadrupole couplings of various elements lay typically 10% from the measured ones, and within 25% four times in five, though small ones can be far off."}, "notes": ["The gradients are for atoms at rest. Vzz is the tensor's principal value of largest size. A coupling is the size of eQVzz/h, for the isotope's tabulated quadrupole moment Q (Stone, IAEA, INDC(NDS)-0833, 2021)."], "caution": "Some of these results are doubtful; see the notes after them.", "structure": {"cell": {"a": 9.606, "c": 10.452}, "sites": [["Mo", "18f", 0.0127, 0.1689, 0.3942], ["S", "18f", 0.0271, 0.3892, 0.2574], ["Br", "6c", 0, 0, 0.1901]], "relaxed_in": "r²SCAN", "starting_structure": "a measured one from the Crystallography Open Database"}, "values": {"sites": {"Mo": {"Vzz_1e21_V_per_m2": 4.13, "asymmetry": 0.08, "isotope": "95Mo", "quadrupole_coupling_size_MHz": 2.2, "highest_NQR_line_MHz": 0.659}, "S": {"Vzz_1e21_V_per_m2": -3.85, "asymmetry": 0.54, "isotope": "33S", "quadrupole_coupling_size_MHz": 6.46, "highest_NQR_line_MHz": 3.39}, "Br": {"Vzz_1e21_V_per_m2": 12.5, "asymmetry": 0.0, "Vzz_axis": "along c", "isotope": "79Br", "quadrupole_coupling_size_MHz": 93.1, "highest_NQR_line_MHz": 46.5}}}, "ground_state": {"method": "r²SCAN", "program": "dft", "energy_above_hull_meV_per_atom": 11, "magnetic_order": "none"}, "notes_on_the_results": {"notes": ["By Löwdin's projections, Br's p orbital along the axis of Vzz holds 1.66 electrons, and the two across it 1.76 each on average. These counts move charge from anions to cations, so they compare only between sites with like neighbours, and to about 0.03 electron. In our tests an imbalance of under 0.2 electron followed the gradient poorly.", "At Mo and S, a coarser mesh of k-points may change the gradient by up to a quarter, or by 0.04 × 10²¹ V/m² where it is small."]}, "run_times": {"this_property": ["r²SCAN single point with electric field gradients, 2 runs (14 atoms): 7 s (325 k-points) and 13 s (686 k-points) on 16 vCPUs (AMD EPYC).", "r²SCAN single point (14 atoms, 325 k-points): 11 s on 16 vCPUs (AMD EPYC).", "Together these used 8.3 vCPU-minutes."]}}